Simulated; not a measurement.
{"material": "amorphous Hf₇₇Zr₁₄Ta₉ oxide", "family": "amorphous high-κ oxides", "design": {"base": "Hf", "second": "Ta", "second_percent": 9, "third": "Zr", "third_percent": 14, "fourth": null, "fourth_percent": 0, "nitrogen": 0}, "nominal_atomic_percent": {"Hf": 25.29, "O": 67.16, "Ta": 2.96, "Zr": 4.6}, "method": "One cell of this glass, which learned potentials quenched from the melt and DFT then relaxed. One cell's values scatter about the glass's. Springs kept the hot anions from pairing. So fast a quench leaves more disorder than a real glass has, and the composition may really crystallise or unmix. VASP then calculated the cells in r²SCAN+rVV10 at one k-point, without spin. A cell counts as relaxed if no force is over 0.15 eV/Å. A learned potential proposes how the ions follow a strain or a field, and directions in which it slides are pinned. That can leave one cell's modulus a fifth too high. The moduli are Voigt's averages, an upper bound. Neighbours are counted within 1.32 times the cation's usual distance to its three nearest anions, and their means are over the cations. The mean bond length averages each kind of bond's median. The formation energy is from the elements' crystals and molecules, whose runs had their own cutoff and k-meshes, with no correction. The electrons' responses are plain r²SCAN's. The spectrum is of independent electrons on a finer mesh, with the empty bands raised by HSE06's shift. Tauc's line is fitted where α is 30,000 to 200,000 per cm, and no gap is given where it ends well below the cells' lowest transitions. The index is at 633 nm, from ε∞ in a finite field, with that spectrum's dispersion.", "check_against_measurements": {"summary": "Against measurements on dense films and bulk glasses of oxides and oxynitrides, this method's mean error, and its root-mean-square error in a change, were: density 1% low and 5% (45 cases); Young's modulus 18% low and 21% (29 cases); index 1% high and 3% (34 cases); dielectric constant κ 3% low and 37% (76 cases); Tauc gap 13% low and 23% (31 cases, and 1 with no value). Over amorphous materials of all sorts, they were 1% high and 2% for 50 bond lengths, and 1% high and 13% for 53 coordination numbers. No formation energy or thermal conductivity was compared.", "properties": {"density": {"bar": "met", "least_change_taken_as_resolved": "12%"}, "Young's modulus": {"bar": "missed, with an error in a change of 21% (23% among films), against a bar of 11% and 64% for predicting no change", "least_change_taken_as_resolved": "26%"}, "refractive index": {"bar": "missed, with an error in a change of 4.1% among films, against a bar of 3.5% and 19% for predicting no change", "least_change_taken_as_resolved": "7%"}, "dielectric constant κ": {"bar": "missed, with an error in a change of 37% (45% among films), against a bar of 15% and 90% for predicting no change", "least_change_taken_as_resolved": "57%"}, "Tauc gap": {"bar": "missed, with an error in a change of 23%, against a bar of 9% and 39% for predicting no change", "least_change_taken_as_resolved": "26%"}, "mean bond length": {"bar": "missed, with an error in a change of 2.7% among films, against a bar of 2% and 22% for predicting no change", "least_change_taken_as_resolved": "4%"}, "mean coordination number": {"bar": "missed, with an error in a change of 13% (15% among films), against a bar of 10% and 69% for predicting no change", "least_change_taken_as_resolved": "17%"}}}, "atoms_in_the_cell": {"Hf": 25, "O": 68, "Ta": 4, "Zr": 4}, "density_g_per_cm3": 8.725, "youngs_modulus_gpa": 150.36, "mean_coordination": 6.455, "mean_bond_length_angstrom": 2.098, "formation_energy_ev_per_atom": -3.647, "static_dielectric_constant": 19.818, "refractive_index": 2.099, "tauc_gap_ev": 5.248, "bulk_modulus_gpa": 133.3, "shear_modulus_gpa": 57.302, "electronic_dielectric_constant": 4.269, "hse06_gap_between_levels_at_gamma_ev": 5.189, "failures": [], "structure_from_the_learned_potential": {"cubic_cell_side_angstrom": 10.839, "positions_angstrom": {"Hf": [[5.528, 9.394, 4.781], [8.325, 10.44, 3.262], [2.12, 10.073, 10.372], [0.063, 9.267, 8.033], [3.71, 2.092, 9.56], [5.794, 7.689, 7.54], [6.165, 10.538, 9.288], [6.977, 2.939, 9.167], [7.983, 2.81, 3.17], [0.918, 8.618, 4.389], [3.92, 6.821, 10.405], [1.121, 6.322, 0.799], [0.851, 1.928, 7.71], [8.99, 3.736, 6.212], [2.516, 7.376, 7.025], [6.891, 5.113, 1.223], [6.408, 5.677, 4.836], [2.607, 3.625, 2.167], [9.341, 7.068, 6.717], [3.212, 9.508, 2.253], [3.159, 10.426, 7.075], [5.267, 1.392, 1.584], [0.791, 4.949, 8.414], [0.444, 0.637, 2.681], [3.953, 4.188, 7.068]], "O": [[4.171, 8.331, 3.75], [1.374, 10.223, 1.416], [2.34, 8.103, 0.182], [6.498, 9.596, 7.45], [10.286, 9.847, 3.69], [9.663, 5.376, 7.859], [8.584, 2.004, 10.344], [2.188, 9.091, 8.508], [0.889, 4.216, 1.258], [8.981, 10.156, 1.289], [8.27, 10.297, 9.372], [6.87, 8.956, 2.81], [7.011, 1.216, 8.093], [7.888, 4.536, 10.325], [9.715, 7.951, 9.018], [5.675, 1.629, 10.336], [1.882, 7.798, 2.691], [2.6, 4.794, 3.84], [1.674, 2.107, 3.226], [10.455, 5.586, 10.335], [10.689, 1.546, 0.842], [7.656, 7.144, 0.476], [2.08, 1.102, 6.3], [0.096, 10.062, 9.975], [5.701, 8.431, 9.731], [7.398, 10.368, 5.038], [5.091, 5.82, 3.331], [9.437, 1.371, 3.229], [2.318, 7.106, 5.039], [8.849, 4.168, 1.87], [4.142, 8.651, 6.507], [4.212, 2.502, 2.962], [6.436, 7.698, 5.478], [3.984, 2.91, 5.66], [10.278, 7.146, 4.722], [2.309, 5.372, 7.046], [2.063, 10.369, 3.818], [4.598, 10.802, 3.071], [9.771, 4.045, 4.185], [0.117, 3.196, 9.305], [0.528, 7.162, 7.406], [6.388, 10.355, 0.55], [7.577, 6.863, 7.923], [1.421, 9.266, 6.248], [9.38, 9.093, 6.647], [2.491, 3.236, 8.304], [4.483, 0.12, 5.632], [5.196, 5.666, 6.43], [4.659, 8.062, 1.277], [2.126, 5.793, 9.852], [7.582, 3.804, 7.572], [7.639, 6.075, 3.03], [2.986, 5.766, 1.53], [6.417, 3.272, 1.748], [6.988, 1.067, 2.711], [7.104, 3.734, 4.678], [8.753, 1.787, 5.928], [8.417, 5.75, 5.486], [10.314, 0.428, 7.722], [5.344, 5.585, 0.115], [4.07, 6.89, 8.409], [4.31, 0.252, 8.582], [10.416, 6.499, 2.115], [3.493, 2.75, 0.546], [0.136, 3.521, 6.765], [5.014, 3.441, 8.644], [1.984, 0.918, 9.188], [3.723, 10.785, 0.588]], "Ta": [[6.424, 8.557, 0.989], [9.455, 5.775, 3.534], [9.431, 0.243, 10.622], [3.29, 6.475, 3.428]], "Zr": [[8.68, 6.422, 9.605], [8.253, 0.113, 6.882], [10.038, 3.484, 0.233], [3.386, 1.426, 4.465]]}}, "structure_relaxed_by_dft": {"cubic_cell_side_angstrom": 10.811, "positions_angstrom": {"Hf": [[5.533, 9.374, 4.781], [8.313, 10.384, 3.245], [2.122, 10.044, 10.338], [0.053, 9.231, 8.027], [3.692, 2.087, 9.534], [5.774, 7.676, 7.526], [6.145, 10.529, 9.264], [6.94, 2.95, 9.16], [7.973, 2.785, 3.193], [0.926, 8.593, 4.384], [3.906, 6.773, 10.399], [1.104, 6.306, 0.798], [0.842, 1.92, 7.674], [8.969, 3.746, 6.213], [2.516, 7.357, 7.019], [6.872, 5.111, 1.267], [6.386, 5.671, 4.821], [2.601, 3.622, 2.167], [9.317, 7.058, 6.678], [3.218, 9.481, 2.237], [3.139, 10.4, 7.047], [5.275, 1.393, 1.589], [0.787, 4.93, 8.393], [0.453, 0.626, 2.686], [3.934, 4.177, 7.046]], "O": [[4.179, 8.305, 3.737], [1.389, 10.206, 1.413], [2.349, 8.086, 0.189], [6.462, 9.589, 7.409], [10.262, 9.799, 3.663], [9.633, 5.361, 7.824], [8.549, 1.998, 10.319], [2.188, 9.052, 8.489], [0.873, 4.213, 1.263], [8.922, 10.089, 1.26], [8.258, 10.28, 9.301], [6.823, 8.94, 2.806], [6.976, 1.235, 8.075], [7.879, 4.509, 10.331], [9.685, 7.921, 9.008], [5.65, 1.636, 10.312], [1.882, 7.779, 2.677], [2.591, 4.789, 3.846], [1.677, 2.103, 3.221], [10.424, 5.56, 10.297], [10.646, 1.52, 0.848], [7.642, 7.105, 0.478], [2.071, 1.107, 6.261], [0.105, 10.033, 9.955], [5.73, 8.416, 9.701], [7.389, 10.346, 5.021], [5.096, 5.78, 3.284], [9.418, 1.345, 3.22], [2.328, 7.104, 5.03], [8.833, 4.188, 1.907], [4.134, 8.623, 6.492], [4.21, 2.514, 2.942], [6.446, 7.678, 5.467], [3.989, 2.906, 5.635], [10.264, 7.118, 4.712], [2.293, 5.363, 7.032], [2.06, 10.329, 3.815], [4.584, 10.785, 3.065], [9.74, 4.002, 4.194], [0.11, 3.17, 9.285], [0.519, 7.156, 7.384], [6.376, 10.351, 0.542], [7.553, 6.844, 7.887], [1.415, 9.255, 6.242], [9.347, 9.073, 6.63], [2.471, 3.229, 8.27], [4.471, 0.116, 5.622], [5.144, 5.679, 6.394], [4.657, 8.035, 1.27], [2.12, 5.771, 9.832], [7.553, 3.82, 7.572], [7.618, 6.099, 3.034], [2.985, 5.755, 1.519], [6.43, 3.251, 1.75], [6.975, 1.05, 2.717], [7.074, 3.734, 4.672], [8.723, 1.799, 5.916], [8.392, 5.726, 5.46], [10.283, 0.427, 7.714], [5.344, 5.543, 0.112], [4.065, 6.873, 8.407], [4.294, 0.247, 8.562], [10.384, 6.499, 2.107], [3.448, 2.748, 0.537], [0.144, 3.53, 6.75], [4.987, 3.44, 8.622], [1.979, 0.9, 9.124], [3.73, 10.757, 0.572]], "Ta": [[6.424, 8.54, 0.965], [9.43, 5.737, 3.522], [9.404, 0.242, 10.59], [3.292, 6.467, 3.415]], "Zr": [[8.636, 6.38, 9.562], [8.221, 0.119, 6.874], [9.992, 3.482, 0.228], [3.385, 1.418, 4.446]]}}, "run_times": ["melt and quench on the learned potential PET-MAD-S 1.6 (with VASP's single points, to correct its pressure), 6 runs (97 to 101 atoms): 5,090 to 8,801 s each on 4 vCPUs (AMD EPYC).", "r²SCAN+rVV10 relaxation in VASP, 6 runs (97 to 101 atoms): 425 to 2,297 s each on 16 vCPUs (AMD EPYC).", "r²SCAN response to a field in VASP, 4 runs (97 to 101 atoms): 1,380 to 2,194 s each on 16 vCPUs (AMD EPYC).", "r²SCAN+rVV10 force constants in VASP, 4 runs (97 to 101 atoms): 690 to 942 s each on 16 vCPUs (AMD EPYC, Intel Xeon).", "r²SCAN+rVV10 elastic constants in VASP, 6 runs (97 to 101 atoms): 767 to 1,684 s each on 16 vCPUs (AMD EPYC).", "HSE06 levels in VASP, 4 runs (97 to 101 atoms): 299 to 363 s each on 16 vCPUs (AMD EPYC, Intel Xeon).", "r²SCAN optical spectrum in VASP, 4 runs (97 to 101 atoms): 669 to 1,196 s each on 16 vCPUs (AMD EPYC)."]}